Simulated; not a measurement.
{"formula": "BaCu2GaGe", "space_group": "P4/nmm", "property": "Bader charges", "method": {"name": "r²SCAN, with Bader's analysis of the density", "program": "our DFT code", "known_error": "In our tests on over 100 crystals, our DFT code's and VASP's mean charges of an element differed by 0.01 e in the median, and by about 0.3 e at most, in perchlorates, where our DFT code's match a calculation with all the electrons."}, "notes": ["Sites are numbered by element in the order of the structure's list, and are given only where an element's atoms differ by 0.05 e or more.", "A Bader charge is not an oxidation state: in a salt it's usually smaller, and in an alloy it also counts how the atoms share the space.", "Our own script averages the atoms' charges, and gives any maximum of the density on a bond between two like atoms of a non-metal or metalloid to those atoms.", "Electrons between the atoms, as in an electride, count as an atom's unless the density has a maximum there."], "structure": {"origin_choice": 2, "cell": {"a": 4.375, "c": 10.508}, "sites": [["Ba", "2c", 0.25, 0.25, 0.2446], ["Cu", "2a", 0.75, 0.25, 0], ["Cu", "2c", 0.25, 0.25, 0.6248], ["Ga", "2b", 0.75, 0.25, 0.5], ["Ge", "2c", 0.25, 0.25, 0.8832]], "relaxed_in": "r²SCAN", "starting_structure": "a calculated one from the Open Quantum Materials Database"}, "values": {"mean_charges_e": {"Ba": 1.22, "Cu": -0.29, "Ga": -0.09, "Ge": -0.55}, "charges_of_unlike_sites_e": {"Cu1": -0.13, "Cu2": -0.45}, "mean_basin_volumes_Å3": {"Ba": 24.7, "Cu": 17.0, "Ga": 19.4, "Ge": 22.4}}, "ground_state": {"method": "r²SCAN", "program": "our DFT code", "energy_above_hull_meV_per_atom": 103, "magnetic_order": "none"}, "run_times": {"this_property": ["Our DFT code, r²SCAN single point with Bader charges (10 atoms, 432 k-points): 48 s on 4 vCPUs (Intel Xeon)."]}}